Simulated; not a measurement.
{"formula": "LiAl", "space_group": "Fd-3m", "property": "relaxed structure and formation energy", "method": {"name": "r²SCAN", "program": "dft", "known_error": "On alloys and other crystals with few anions or none in our tests, it missed measured formation enthalpies by 0.05 eV per atom and volumes by 1.5% on average. Its competing phases and elements may have used one too. Put on one zero, their energies agreed within 0.13 meV per atom in nine of ten, but about one magnetic run in fifty ended in another state."}, "notes": ["A learned potential took the relaxation's first steps, and DFT finished it. No distortion of lower symmetry was looked for, except any that an order of spins or orbitals brings, so the crystal may be unstable against one.", "The hull is built from a list of measured and predicted phases of these elements, in the same method. Most of those were relaxed by a learned potential and then loosely by DFT, which in a few left the potential's cell as it was.", "The states at the Fermi level are averaged over about 0.1 eV.", "The formation energy is relative to bcc Li and fcc Al."], "values": {"formation_energy_eV_per_atom": -0.194, "energy_above_hull_meV_per_atom": 0, "cohesive_energy_eV_per_atom": 2.78, "band_gap_eV": 0.0, "states_at_fermi_level_per_eV_per_atom": 0.16, "unenhanced_sommerfeld_coefficient_mJ_per_K2_per_mol_of_atoms": 0.38, "density_g_per_cm3": 1.77, "volume_Å3_per_atom": 15.95, "magnetic_order": "none", "dimensions_of_bonding": 3, "is_polar": false, "nearest_neighbours_Å": {"Li–Al": 2.75, "Li–Li": 2.75}, "neighbours": {"Li": "4 Li at 2.75 Å and 10 Al (4 at 2.75 and 6 at 3.17 Å)", "Al": "10 Li (4 at 2.75 and 6 at 3.17 Å) and 4 Al at 2.75 Å"}, "lowest_mixture_of_other_formulas": [{"formula": "Li5Al4", "space_group": "P-3m1", "share_of_atoms": 0.9, "formation_energy_eV_per_atom": -0.198, "structure_is_by_analogy": true}, {"formula": "Al", "share_of_atoms": 0.1}], "energy_above_that_mixture_meV_per_atom": -16}, "measured": ["The measured melting point is 973 ± 15 K (assessed by the Alloy Phase Diagram Program).", "Measured: band gap 0 eV (NaTl type, metallic, no gap).", "Measured: density 1.725 g/cm³ (δ, cubic).", "Measured: formation enthalpy -13 kcal/mol (298 K).", "Measured: formation enthalpy -48.6 kJ/mol (experimental value quoted from Barin's thermochemical tables).", "Measured: formation enthalpy -48.6 kJ/mol, or -0.252 eV/atom (experimental value quoted from Barin's thermochemical tables)."], "structure": {"origin_choice": 2, "cell": {"a": 6.343}, "sites": [["Li", "8a", 0.125, 0.125, 0.125], ["Al", "8b", 0.375, 0.375, 0.375]], "relaxed_in": "r²SCAN", "before_relaxation": {"source": "a calculated one from the Materials Project", "space_group": "Fd-3m", "origin_choice": 2, "cell": {"a": 6.327}, "sites": [["Li", "8a", 0.125, 0.125, 0.125], ["Al", "8b", 0.375, 0.375, 0.375]]}}, "notes_on_the_results": {"notes": ["Learned potentials relaxed some other structures of this formula and put them higher, and DFT didn't calculate them. The nearest are in space groups P6_3/mmc, Pm-3m and Cmce, and are estimated to lie about 105, 110 and 160 meV per atom higher.", "The relaxed crystal is itself among the listed phases, one from the Materials Project, and the Materials Project or the COD lists a sample in its space group.", "No moments survive from a start with parallel spins.", "It has no gap, as the valence and conduction bands overlap, by at least 0.39 eV."]}, "run_times": {"relaxation_and_ground_state": ["r²SCAN single point, 3 runs (4 atoms): from 3 s (8×8×8 k-mesh, light settings) to 5 s (8×8×8 k-mesh, spin-polarised, light settings) on 4 vCPUs (AMD EPYC), summing to 13 s.", "r²SCAN relaxation, 2 runs (4 atoms, 4 steps): 3 s (9×9×9 k-mesh) and 4 s (15×15×15 k-mesh) on 4 vCPUs (AMD EPYC).", "r²SCAN single point with band energies, 4 runs (4 atoms, 9×9×9 k-mesh): from 2 s (bands at 22 k-points) to 4 s (bands at 378 k-points) on 4 vCPUs (AMD EPYC), summing to 11 s.", "Together these used 2.1 vCPU-minutes."]}}